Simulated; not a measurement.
{"material": "Rh(111) on Nb₂C(0001) (anti-CdI₂ structure)", "family": "metal films on ceramics with which they would react", "design": {"metal": "Rh(111)", "substrate": "Nb2C(0001)"}, "interface": "Rh(111) on Nb₂C(0001) (anti-CdI₂ structure)", "metal_structure": "fcc", "model": "A clean film on a clean face, at 0 K. It is strained to a common cell with at least six of its atoms to a layer, and never to a smaller one or a multiple of that, even where the two lattices match, so it usually meets the face at many different sites. The work of adhesion is the work to part them, or twice the metal's surface energy if that is less. The contact angle follows from it by the Young–Dupré equation.", "method": "r²SCAN+rVV10 with PAW at 450 eV, in the DFT code. The learned potential PET-MAD searched for the face's reconstruction and the film's placing, and DFT relaxed the lowest that it found, with the ceramic's lower half held and the film's outer layers rigid. There is no dipole correction. Each material's crystal and surface energy, and an insulator's band edges, were calculated once beforehand, and aren't among this design's timed runs.", "check_against_measurements": {"summary": "This method failed its check. On 45 pairs that would react, changes in the work of adhesion were 1.3 J/m² from those of liquid drops, mostly read at second hand, where 0.45 was allowed and predicting none gives 0.94. Under half of the large changes had the right sign. The drops' works were divided by 0.78, for temperature. A real drop lies on the products of its reaction, while this film lies on the unreacted crystal. The angle was not scored, and the height and any barrier are unchecked.", "properties": {}}, "known_limit": "The work to part is the strained film's, while the metal's surface energy is the unstrained one. The contact angle, the cap on the work of adhesion and any interface energy therefore mix the two, and may be biased where the strain changes the film's area by over 5%, as it does in this cell. The size of that bias wasn't calculated.", "work_of_adhesion_J_per_m2": 5.34, "work_to_part_J_per_m2": 6.07, "work_to_part_before_sides_relax_J_per_m2": 6.36, "work_to_part_by_PET_MAD_J_per_m2": 5.46, "given_back_as_sides_relax_J_per_m2": {"film": 0.2, "ceramic": 0.09}, "contact_angle_degrees": 0, "metal_surface_energy_J_per_m2": 2.67, "ceramic_surface_energy_mean_of_both_faces_J_per_m2": 2.88, "first_layer_above_highest_ceramic_atom_angstrom": 2.18, "first_layer_to_nearest_ceramic_atom": {"Rh–Nb": {"least_angstrom": 2.4, "mean_angstrom": 2.54, "film_atoms": 9, "film_atoms_near_the_least": 9, "near_means_within_angstrom": 0.35}, "Rh–C": {"least_angstrom": 3.5, "mean_angstrom": 3.65, "film_atoms": 9, "film_atoms_near_the_least": 9, "near_means_within_angstrom": 0.35}}, "in_the_top_angstrom_of_a_cell_of_the_bare_face": "1 Nb", "area_angstrom2": 59.3, "film_principal_strains": [0.0295, 0.0295], "angle_as_laid_between_film_shortest_in_plane_bond_and_face_shortest_repeat_degrees": 19.1, "k_mesh": [4, 4, 1], "crystals": ["Nb₂C is indexed in P-3m1, with a = 3.127 Å, c = 4.972 Å, as DFT relaxed it. It started from the Materials Project's entry mp-2318, which PET-MAD relaxed first."], "structure_relaxed_by_PET_MAD": {"cell_angstrom": [[-6.254, -5.416, 0.0], [1.563, -8.124, 0.0], [0.0, 0.0, 27.213]], "elements": ["Nb", "Nb", "Nb", "Nb", "Nb", "Nb", "Nb", "C", "C", "C", "C", "C", "C", "C", "Nb", "Nb", "Nb", "Nb", "Nb", "Nb", "Nb", "Nb", "Nb", "Nb", "Nb", "Nb", "Nb", "Nb", "C", "C", "C", "C", "C", "C", "C", "Nb", "Nb", "Nb", "Nb", "Nb", "Nb", "Nb", "Rh", "Rh", "Rh", "Rh", "Rh", "Rh", "Rh", "Rh", "Rh", "Rh", "Rh", "Rh", "Rh", "Rh", "Rh", "Rh", "Rh", "Rh", "Rh", "Rh", "Rh", "Rh", "Rh", "Rh", "Rh", "Rh", "Rh", "Rh", "Rh", "Rh", "Rh", "Rh", "Rh", "Rh", "Rh", "Rh"], "positions_angstrom": [[-1.564, -9.929, 5.5], [-3.127, -7.221, 5.5], [-0.0, -7.221, 5.5], [-1.564, -4.513, 5.5], [-4.69, -9.929, 5.5], [-0.0, -1.805, 5.5], [-4.69, -4.513, 5.5], [-3.127, -10.832, 6.696], [-4.69, -8.124, 6.696], [-1.563, -8.124, 6.696], [-3.127, -5.416, 6.696], [0.0, -5.416, 6.696], [-1.563, -2.708, 6.696], [-4.69, -13.54, 6.696], [-3.127, -9.027, 7.938], [-4.69, -6.319, 7.938], [-1.564, -6.319, 7.938], [-3.127, -3.611, 7.938], [0.0, -3.611, 7.938], [0.0, -9.027, 7.938], [-4.69, -11.735, 7.938], [-1.568, -9.903, 10.466], [-3.121, -7.2, 10.479], [0.007, -7.212, 10.465], [-1.577, -4.497, 10.482], [-4.693, -9.917, 10.461], [-0.014, -1.798, 10.465], [-4.692, -4.511, 10.48], [-3.154, -10.817, 11.681], [-4.685, -8.133, 11.677], [-1.562, -8.086, 11.727], [-3.128, -5.403, 11.755], [0.013, -5.385, 11.683], [-1.592, -2.706, 11.727], [-6.237, -5.423, 11.727], [-3.113, -9.031, 12.966], [-4.68, -6.371, 12.963], [-1.509, -6.272, 12.967], [-3.192, -3.572, 12.961], [0.006, -3.568, 12.964], [-0.002, -9.013, 12.973], [-4.718, -11.736, 12.968], [-5.848, -12.894, 15.12], [-6.256, -10.289, 15.156], [-5.206, -15.57, 15.126], [-3.626, -11.001, 15.15], [-4.312, -8.384, 15.144], [-3.179, -13.626, 15.234], [-7.822, -14.774, 15.125], [-8.542, -12.084, 15.24], [-7.192, -17.504, 15.254], [-6.294, -14.407, 17.408], [-6.859, -11.733, 17.405], [-5.715, -17.102, 17.416], [-4.262, -12.56, 17.414], [-4.732, -9.895, 17.394], [-3.698, -15.264, 17.403], [-8.337, -16.231, 17.407], [-8.916, -13.566, 17.413], [-7.867, -18.924, 17.439], [-6.819, -15.913, 19.525], [-7.34, -13.205, 19.525], [-7.862, -10.497, 19.525], [-4.734, -14.108, 19.525], [-5.256, -11.4, 19.525], [-5.777, -8.692, 19.525], [-2.65, -12.303, 19.525], [-3.171, -9.595, 19.525], [-3.692, -6.887, 19.525], [-5.777, -12.904, 21.713], [-6.298, -10.196, 21.713], [-5.256, -15.612, 21.713], [-3.692, -11.099, 21.713], [-4.213, -8.391, 21.713], [-3.171, -13.807, 21.713], [-7.861, -14.71, 21.713], [-8.383, -12.002, 21.713], [-7.34, -17.418, 21.713]]}, "structure_relaxed_by_DFT": {"cell_angstrom": [[-6.254, -5.416, 0.0], [1.563, -8.124, 0.0], [0.0, 0.0, 27.213]], "elements": ["Nb", "Nb", "Nb", "Nb", "Nb", "Nb", "Nb", "C", "C", "C", "C", "C", "C", "C", "Nb", "Nb", "Nb", "Nb", "Nb", "Nb", "Nb", "Nb", "Nb", "Nb", "Nb", "Nb", "Nb", "Nb", "C", "C", "C", "C", "C", "C", "C", "Nb", "Nb", "Nb", "Nb", "Nb", "Nb", "Nb", "Rh", "Rh", "Rh", "Rh", "Rh", "Rh", "Rh", "Rh", "Rh", "Rh", "Rh", "Rh", "Rh", "Rh", "Rh", "Rh", "Rh", "Rh", "Rh", "Rh", "Rh", "Rh", "Rh", "Rh", "Rh", "Rh", "Rh", "Rh", "Rh", "Rh", "Rh", "Rh", "Rh", "Rh", "Rh", "Rh"], "positions_angstrom": [[-1.564, -9.929, 5.5], [-3.127, -7.221, 5.5], [-0.0, -7.221, 5.5], [-1.564, -4.513, 5.5], [-4.69, -9.929, 5.5], [-0.0, -1.805, 5.5], [-4.69, -4.513, 5.5], [-3.127, -10.832, 6.696], [-4.69, -8.124, 6.696], [-1.563, -8.124, 6.696], [-3.127, -5.416, 6.696], [0.0, -5.416, 6.696], [-1.563, -2.708, 6.696], [-4.69, -13.54, 6.696], [-3.127, -9.027, 7.938], [-4.69, -6.319, 7.938], [-1.564, -6.319, 7.938], [-3.127, -3.611, 7.938], [0.0, -3.611, 7.938], [0.0, -9.027, 7.938], [-4.69, -11.735, 7.938], [-1.579, -9.918, 10.426], [-3.13, -7.211, 10.446], [-0.006, -7.223, 10.428], [-1.588, -4.504, 10.446], [-4.704, -9.928, 10.425], [-0.022, -1.807, 10.427], [-4.704, -4.524, 10.447], [-3.164, -10.817, 11.624], [-4.703, -8.144, 11.623], [-1.573, -8.094, 11.673], [-3.141, -5.412, 11.703], [0.006, -5.4, 11.625], [-1.604, -2.713, 11.672], [-6.248, -5.43, 11.675], [-3.121, -9.038, 12.925], [-4.697, -6.389, 12.931], [-1.516, -6.272, 12.928], [-3.212, -3.572, 12.928], [-0.01, -3.576, 12.923], [-0.016, -9.022, 12.914], [-4.731, -11.742, 12.929], [-5.855, -12.912, 15.072], [-6.205, -10.317, 15.096], [-5.196, -15.56, 15.071], [-3.621, -10.984, 15.099], [-4.334, -8.415, 15.094], [-3.16, -13.613, 15.166], [-7.814, -14.794, 15.074], [-8.552, -12.108, 15.168], [-7.158, -17.529, 15.176], [-6.289, -14.414, 17.323], [-6.866, -11.728, 17.315], [-5.714, -17.086, 17.332], [-4.263, -12.578, 17.33], [-4.728, -9.901, 17.316], [-3.677, -15.258, 17.312], [-8.327, -16.256, 17.315], [-8.891, -13.574, 17.331], [-7.855, -18.928, 17.345], [-6.812, -15.916, 19.433], [-7.333, -13.208, 19.433], [-7.854, -10.5, 19.433], [-4.727, -14.11, 19.433], [-5.248, -11.402, 19.433], [-5.769, -8.694, 19.433], [-2.642, -12.305, 19.433], [-3.164, -9.597, 19.433], [-3.685, -6.889, 19.433], [-5.769, -12.907, 21.62], [-6.29, -10.199, 21.62], [-5.248, -15.615, 21.62], [-3.685, -11.102, 21.62], [-4.206, -8.394, 21.62], [-3.163, -13.81, 21.62], [-7.854, -14.712, 21.62], [-8.375, -12.004, 21.62], [-7.333, -17.42, 21.62]]}, "work_of_adhesion_is_capped": "The calculated work to part is larger than the metal's own work of cohesion, so the work of adhesion is the latter. The work to part is the interface's, and a margin of under about 0.1 J/m² doesn't settle which would break first.", "notes_on_the_results": {"warnings": ["By PET-MAD's energies of known phases, these two would react, by 0.32 eV an atom. This is their contact before any new phase has grown."]}, "run_times": ["search of a film's placings with PET-MAD (78 atoms): 36 s on 16 vCPUs (AMD EPYC).", "r²SCAN+rVV10 relaxation of a slab, 5 runs (36 to 78 atoms): 60 to 258 s each on 16 vCPUs (AMD EPYC, Intel Xeon)."]}